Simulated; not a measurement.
{"formula": "B4C", "space_group": "Cm", "property": "a dopant's or impurity's charge states, levels and formation energy", "of": {"defect": "Sn on C's site", "site": ["C", "2a", 0.1965, 0, 0.9944]}, "series": ["Guests on C's site in B4C (Cm)", "Sn on C's site in different crystals"], "results": {"r²SCAN": {"method": {"name": "r²SCAN supercell at one k-point, searched from several starting structures in PBEsol, corrected for its size, and set against HSE06's band edges, with the energies of the states that are stable or nearly so from a larger supercell of 315 atoms", "program": "VASP 6.6.1 for the supercells and the alignment of the band edges, and our DFT code for the host's permittivities, gap in HSE06 and competing phases, with our own scripts for the search, the relaxations and the size correction", "known_error": "As it's run here, against 16 measured levels of s and p elements on a site (12 in Si or Ge), this method was 0.09 eV off on average, or 7% of the gap (34% at worst), where guessing mid-gap is 31% off. That passed our mark. It gave no value for 2 more. The tests of the method as it's run here weren't blind: the calculation, and our rules for which values count, were refined after results on those cases had been seen, though nothing was fitted to them. Formation energies were checked only for 8 interstitial 3d metals in Si, and were 0.43 eV (16%) from measured ones on average, and mostly too low.", "formation_energies": "They are VASP's, all lowered by 0.06 eV, which is our DFT code's difference from it on single points at a charge of 0, each with its own elements. That is because VASP's PAW files here are lighter."}, "values": {"host_band_gap_in_HSE06_eV": 3.8, "stable_charges": [0, -2], "further_charges_may_be_stable": true, "transition_levels": [{"charges": "0/-2", "above_valence_band_eV": 3.6, "below_conduction_band_eV": 0.2}], "formation_energy_with_fermi_level_at_valence_band_top_eV": {"0": 5.68, "-1": 9.54, "-2": 12.87}, "formation_energy_with_fermi_level_in_mid_gap_eV": 5.68, "growth_for_these_energies": {"favours_the_defect": "most", "chemical_potentials_from_elements_at_0_K_eV": {"Sn": 0.0, "C": -0.55}, "in_equilibrium_with": ["elemental Sn", "solid B₁₃C₂ from the Materials Project"]}, "capture_of_a_carrier": {"charge_before": -2, "captures": "hole", "zero_phonon_line_eV": 3.33, "relaxation_energy_eV": 0.46, "mean_phonon_energy_meV": 78, "huang_rhys_factor": 5.8, "classical_barrier_to_nonradiative_capture_eV": 4.53, "emission_peak_if_radiative_eV": 2.87, "emission_width_at_300_K_eV": 0.47}}, "bader_charges": {"method": "Bader's partition of r²SCAN's density in our DFT code, on VASP's structures and spins, in units of e. They are usually much smaller than formal charges.", "by_the_cell's_charge": {"+1": {"guest": 0.82, "atom_that_it_replaces": -2.07, "nearest_neighbours": [{"element": "B", "count": 6, "mean_charge": -0.03, "in_the_perfect_crystal": 0.59}]}, "0": {"guest": 0.75, "atom_that_it_replaces": -2.07, "nearest_neighbours": [{"element": "B", "count": 6, "mean_charge": -0.03, "in_the_perfect_crystal": 0.59}]}, "−2": {"guest": 0.79, "atom_that_it_replaces": -2.07, "nearest_neighbours": [{"element": "B", "count": 6, "mean_charge": -0.05, "in_the_perfect_crystal": 0.59}]}}}, "second_code": {"method": "Our DFT code repeated the stable states in r²SCAN as single points on VASP's structures and spins, with its own PAW files and its own energies of the elements. It then searched each for a lower electronic state, with the spin free and the atoms held. The structures, the band edges, any change in a larger supercell and any hydrogen-like estimate are taken from the first calculation, so those aren't checked.", "levels_above_valence_band": {"(0/−2)": {"VASP_eV": 3.6, "dft_eV": 3.55, "difference_as_percent_of_the_gap": -1.2}}, "formation_energy_from_the_elements_in_mid_gap": {"VASP_eV": 6.29, "dft_eV": 6.22, "difference_as_percent": -1.0}, "search_by_charge": {"+1": "It found no state more than 0.05 eV lower.", "0": "It found no state more than 0.05 eV lower.", "−2": "It found no state more than 0.05 eV lower."}}}, "HSE06": {"method": {"name": "HSE06 supercell at one k-point, with the atoms relaxed from where r²SCAN left them after a search in PBEsol, and corrected for its size, with r²SCAN's changes of energy in a larger supercell of 315 atoms", "program": "Our DFT code, after the semilocal runs in VASP 6.6.1, with our own scripts for the search, the relaxations and the size correction", "known_error": "As it's run here, against 18 measured levels of s and p elements on a site (13 in Si or Ge), this method was 0.08 eV off on average, or 9% of the gap (36% at worst), and mostly too high, where guessing mid-gap is 32% off. That passed our mark. The tests of the method as it's run here weren't blind: the calculation, and our rules for which values count, were refined after results on those cases had been seen, though nothing was fitted to them."}, "values": {"host_band_gap_eV": 3.81, "stable_charges": [1, 0, -2], "transition_levels": [{"charges": "+1/0", "above_valence_band_eV": 0.12, "below_conduction_band_eV": 3.69}, {"charges": "0/-2", "above_valence_band_eV": 3.55, "below_conduction_band_eV": 0.26}]}}, "DD-RSH-CAM": {"method": {"name": "DD-RSH-CAM supercell at one k-point, with the atoms relaxed from where r²SCAN left them after a search in PBEsol, and corrected for its size, with r²SCAN's changes of energy in a larger supercell of 315 atoms", "program": "Our DFT code, after the semilocal runs in VASP 6.6.1, with our own scripts for the search, the relaxations and the size correction", "known_error": "As it's run here, against 16 measured levels of s and p elements on a site (13 in Si or Ge), this method was 0.10 eV off on average, or 10% of the gap (42% at worst), and mostly too high, where guessing mid-gap is 31% off. That passed our mark. It gave no value for 2 more. The tests of the method as it's run here weren't blind: the calculation, and our rules for which values count, were refined after results on those cases had been seen, though nothing was fitted to them."}, "values": {"host_band_gap_eV": 4.02, "stable_charges": [1, 0, -2], "transition_levels": [{"charges": "+1/0", "above_valence_band_eV": 0.25, "below_conduction_band_eV": 3.77}, {"charges": "0/-2", "above_valence_band_eV": 3.62, "below_conduction_band_eV": 0.39}]}}}, "agreement": "The functionals r²SCAN, HSE06 and DD-RSH-CAM agree that this defect can turn negative (an acceptor level), but not on whether it can also turn positive (a donor level): in r²SCAN it is stable at a charge of 0 and −2; in HSE06 and DD-RSH-CAM at +1, 0 and −2. A level counts here however deep it is, and needn't dope the crystal. In r²SCAN a state at a disputed charge isn't counted, so that difference may not be real. Further charges may be stable in r²SCAN. Of the levels that can be compared, (0/−2) differs most: r²SCAN, HSE06 and DD-RSH-CAM put it 95%, 93% and 90% of the way up their gaps, and differ by 5% of the gap. These results aren't independent: the hybrids start from r²SCAN's structures and spins, or from each other's, and try no other charge, and r²SCAN takes HSE06's band edges.", "formation_energy_from_the_elements_in_mid_gap": {"about": "The guest comes from its element at 0 K, and any atom that it replaces returns to its own, so no compound limits their chemical potentials. The Fermi level is in the middle of HSE06's gap, and each method has its own lowest charge there. The elements have r²SCAN's structures and magnetic orders in each method, but for weak moments and moves worth under 0.05 eV, and any change that r²SCAN found in a larger supercell is added in each. Unless it's noted otherwise, the r²SCAN and rev-vdW-DF2 values are VASP's, shifted by our DFT code's difference from it on single points in r²SCAN. The HSE06 value comes from the same code and supercells as its levels, with no dispersion forces. The rev-vdW-DF2 value comes from single points in VASP on r²SCAN's structures and spins, at each charge within 0.5 eV of the lowest in r²SCAN. HSE06's and rev-vdW-DF2's formation energies haven't been checked against measurements.", "r²SCAN": {"program": "VASP, shifted towards our DFT code", "charge": 0, "energy_eV": 6.22}, "HSE06": {"program": "our DFT code", "charge": 0, "energy_eV": 6.06, "by_charge_with_fermi_level_at_valence_band_top_eV": {"+1": 5.94, "0": 6.06, "−2": 13.15}}, "rev-vdW-DF2": {"program": "VASP, shifted towards our DFT code", "charge": 0, "energy_eV": 5.98}, "agreement": {"on_the_sign": "they agree", "spread_eV": 0.24, "spread_as_percent_of_the_mean_size": 4}}, "explaining_quantities": {"about": "These are for the first supercell, and the charges that came out stable, except those whose energy is only an estimate. Each functional relaxes from the last one's structure, and stops once it's predicted to gain under 8 meV more (16 in r²SCAN, after its first step), so distances may be a few hundredths of an Å off its own minimum, or still the last one's. One k-point can split bonds that should be equal, by as much as 6% for a soft centre in a narrow gap, and so a splitting of that size doesn't show a real distortion. A guest's move off its site may be false too. Orbitals are Kohn–Sham ones at the supercell's one k-point, which misses the band edges, and count from that functional's own valence-band top with no correction for the cell's charge, so they aren't transition levels. The nearest atoms needn't all be bonded.", "host_band_edges_on_r²SCAN's_structure_with_the_mean_potentials_aligned": {"r²SCAN": {"valence_band_top_eV": 0.0, "conduction_band_bottom_eV": 3.24}, "HSE06": {"valence_band_top_eV": -0.43, "conduction_band_bottom_eV": 3.37}}, "host_static_permittivity_in_r²SCAN_principal_values": [7.3, 8.0, 8.2], "r²SCAN": {"moments_and_shares": "within VASP's atomic spheres", "nearest_atoms_of_the_replaced_atom_Å": {"B": [1.66, 1.73, 1.76, 1.76, 1.76, 1.77]}, "by_charge": {"+1": {"is_settled": false, "nearest_atoms_Å": {"B": [1.91, 2.12, 2.13, 2.2, 2.21, 2.24]}, "guest_off_its_site_Å": 0.36, "largest_move_of_a_host_atom_Å": 0.52, "the_cell's_moment_μB": 1, "moment_on_the_guest_μB": 0.12, "highest_filled_orbital": {"eV": 0.03, "percent_on_the_guest": 13}, "lowest_empty_orbital": {"eV": 0.35, "percent_on_the_guest": 16}}, "0": {"nearest_atoms_Å": {"B": [1.92, 2.1, 2.11, 2.16, 2.17, 2.18]}, "guest_off_its_site_Å": 0.33, "largest_move_of_a_host_atom_Å": 0.54, "the_cell's_moment_μB": 0, "highest_filled_orbital": {"eV": 0.15, "percent_on_the_guest": 14}, "lowest_empty_orbital": {"eV": 3.39, "percent_on_the_guest": 1}}, "-2": {"nearest_atoms_Å": {"B": [1.97, 2.14, 2.14, 2.16, 2.25, 2.26]}, "guest_off_its_site_Å": 0.43, "largest_move_of_a_host_atom_Å": 0.79, "the_cell's_moment_μB": 0, "highest_filled_orbital": {"eV": 1.79, "percent_on_the_guest": 5}, "lowest_empty_orbital": {"eV": 3.37, "percent_on_the_guest": 2}}}}, "HSE06": {"moments_and_shares": "Hirshfeld's and Voronoi's, in our DFT code", "nearest_atoms_of_the_replaced_atom_Å": {"B": [1.66, 1.73, 1.76, 1.76, 1.76, 1.76]}, "by_charge": {"+1": {"nearest_atoms_Å": {"B": [1.92, 2.12, 2.12, 2.21, 2.21, 2.25]}, "guest_off_its_site_Å": 0.37, "largest_move_of_a_host_atom_Å": 0.53, "the_cell's_moment_μB": 1, "moment_on_the_guest_μB": 0.13, "highest_filled_orbital": {"eV": 0.03, "percent_on_the_guest": 8}, "lowest_empty_orbital": {"eV": 0.76, "percent_on_the_guest": 10}}, "0": {"nearest_atoms_Å": {"B": [1.92, 2.1, 2.1, 2.16, 2.16, 2.18]}, "guest_off_its_site_Å": 0.33, "largest_move_of_a_host_atom_Å": 0.55, "the_cell's_moment_μB": 0, "highest_filled_orbital": {"eV": 0.1, "percent_on_the_guest": 8}, "lowest_empty_orbital": {"eV": 3.96, "percent_on_the_guest": 1}}, "-2": {"nearest_atoms_Å": {"B": [1.97, 2.14, 2.14, 2.16, 2.26, 2.28]}, "guest_off_its_site_Å": 0.44, "largest_move_of_a_host_atom_Å": 0.79, "the_cell's_moment_μB": 0, "highest_filled_orbital": {"eV": 1.87, "percent_on_the_guest": 2}, "lowest_empty_orbital": {"eV": 3.93, "percent_on_the_guest": 1}}}}, "DD-RSH-CAM": {"moments_and_shares": "Hirshfeld's and Voronoi's, in our DFT code", "nearest_atoms_of_the_replaced_atom_Å": {"B": [1.66, 1.73, 1.76, 1.76, 1.76, 1.76]}, "by_charge": {"+1": {"nearest_atoms_Å": {"B": [1.92, 2.13, 2.13, 2.21, 2.22, 2.26]}, "guest_off_its_site_Å": 0.38, "largest_move_of_a_host_atom_Å": 0.54, "the_cell's_moment_μB": 1, "moment_on_the_guest_μB": 0.13, "highest_filled_orbital": {"eV": 0.03, "percent_on_the_guest": 8}, "lowest_empty_orbital": {"eV": 1.01, "percent_on_the_guest": 9}}, "0": {"nearest_atoms_Å": {"B": [1.93, 2.1, 2.11, 2.16, 2.17, 2.18]}, "guest_off_its_site_Å": 0.33, "largest_move_of_a_host_atom_Å": 0.55, "the_cell's_moment_μB": 0, "highest_filled_orbital": {"eV": 0.09, "percent_on_the_guest": 8}, "lowest_empty_orbital": {"eV": 4.17, "percent_on_the_guest": 1}}, "-2": {"nearest_atoms_Å": {"B": [1.98, 2.14, 2.15, 2.16, 2.26, 2.28]}, "guest_off_its_site_Å": 0.45, "largest_move_of_a_host_atom_Å": 0.8, "the_cell's_moment_μB": 0, "highest_filled_orbital": {"eV": 1.83, "percent_on_the_guest": 2}, "lowest_empty_orbital": {"eV": 4.13, "percent_on_the_guest": 1}}}}}, "structure": {"host": {"relaxed_in": "r²SCAN", "relaxed_by": "our DFT code", "cell": {"a": 8.752, "b": 5.594, "c": 5.045, "beta": 118.81}, "sites": [["B", "2a", 0, 0, 0], ["B", "2a", 0.1853, 0, 0.6569], ["B", "2a", 0.3835, 0, 0.6313], ["B", "2a", 0.694, 0, 0.8085], ["B", "4b", 0.0249, 0.1624, 0.324], ["B", "4b", 0.1327, 0.2567, 0.1186], ["B", "4b", 0.251, 0.2543, 0.5142], ["B", "4b", 0.3567, 0.1609, 0.3041], ["C", "2a", 0.1965, 0, 0.9944], ["C", "2a", 0.5729, 0, 0.9234], ["C", "2a", 0.8176, 0, 0.701]], "starting_structure": "a calculated one from the Alexandria database"}, "defect_in_r²SCAN": {"supercell_vectors_Å": [[-4.862, 0.0, 8.841], [-8.752, -5.594, 0.0], [8.752, -5.594, 0.0]], "the_16_nearest_atoms_from_the_guest_by_charge_Å": {"+1, not settled": [["B", 0.6, 0.0, -1.81], ["B", 0.28, 1.08, 1.81], ["B", 0.28, -1.08, 1.81], ["B", -1.31, 1.56, 0.84], ["B", -1.3, -1.57, 0.84], ["B", -2.22, 0.0, 0.28], ["B", 2.3, 0.0, -1.61], ["B", 0.07, -2.81, -0.67], ["B", 0.07, 2.81, -0.67], ["B", 1.41, 1.45, -2.13], ["B", 1.41, -1.46, -2.13], ["B", -0.27, 0.0, 3.07], ["B", 1.75, 1.92, 1.66], ["B", 1.75, -1.92, 1.66], ["C", -1.26, 2.84, -0.12], ["C", -1.26, -2.84, -0.13]], "0": [["B", 0.68, 0.0, -1.79], ["B", 0.38, 1.01, 1.81], ["B", 0.38, -1.01, 1.81], ["B", -1.26, -1.54, 0.84], ["B", -1.26, 1.55, 0.85], ["B", -2.16, 0.0, 0.3], ["B", 2.37, 0.0, -1.59], ["B", 0.13, -2.79, -0.63], ["B", 0.14, 2.79, -0.63], ["B", 1.49, -1.45, -2.11], ["B", 1.49, 1.46, -2.11], ["C", -1.2, -2.84, -0.09], ["C", -1.2, 2.85, -0.09], ["B", -0.2, 0.0, 3.09], ["B", -0.07, -0.93, -2.96], ["B", -0.07, 0.94, -2.96]], "-2": [["B", 0.56, -0.25, -1.88], ["B", 0.32, -1.28, 1.68], ["B", -1.52, 1.38, 0.62], ["B", 0.77, 0.45, 1.96], ["B", -1.32, -1.7, 0.64], ["B", -2.25, -0.2, 0.09], ["B", -0.04, 2.39, -0.69], ["B", -1.03, 1.2, 2.26], ["B", 2.26, -0.23, -1.74], ["B", 1.37, 1.22, -2.25], ["B", 1.81, 1.67, 1.56], ["C", -1.4, 2.69, -0.28], ["B", 0.04, -2.95, -0.78], ["B", -0.38, -0.27, 3.02], ["C", 1.32, 2.51, -1.29], ["C", 3.09, -0.23, -0.34]]}}}, "notes": {"on all the methods": ["Charges from +4 to −2 were calculated, in a supercell of 120 atoms whose images lie 10.1 Å apart. There, at one mean-value k-point, away from Γ, VASP relaxed 203 defect structures with PBEsol, and then, with r²SCAN, the best at each charge that the defect held. A relaxation stops, often at its first step in the second functional, once it is predicted to gain under 4 meV more in the first or 8 meV in the second (16 after its first step), and that gain is counted. One that runs out of steps may have up to 50 meV left. The size correction (after Kumagai and Oba) uses a static permittivity of 7.3 to 8.2 by axis. Of the structures in PBEsol, 52 began from random distortions on the reported site, at charges of +2, +1, 0, −1 and −2, and eight of these came to no usable end. Where PBEsol left other forms near the best there, the lowest few were relaxed in r²SCAN too. Last, two in PBEsol began from the best structure of a nearby charge. That stage, with its finds carried to nearby charges, lowered the first supercell's own state by 0.06 eV at +2. Each of three sites of C had its own search through the charges. The numbers here are for the site C1, on which the defect costs least in r²SCAN, to within 0.1 eV, in mid-gap.", "The levels on the other sites are only for information, and are from r²SCAN's energies in the first supercell, counted from HSE06's valence-band top. On C3 it costs 3.73 eV more in mid-gap, and has (+2/+1) at 2.04 eV; (+1/0) at 2.20 eV; (0/−1) at 3.43 eV; (−1/−2) at 3.53 eV. On C2 it costs 3.83 eV more in mid-gap, and has (+2/0) at 1.88 eV; (0/−1) at 3.50 eV.", "An electron that might trap itself beside it wasn't sought.", "Only the nearest neighbours are listed, so longer bonds may be left out.", "An element's sites are numbered in the order in which the structure lists them.", "Every value leaves out spin–orbit coupling, which in r²SCAN hardly changes the host's gap.", "The host was relaxed with its symmetry kept. On a coarser k-mesh that both codes took, VASP's gap with the supercell's PAW files differs from our DFT code's in HSE06 by −0.003 eV (−0.1%), and in DD-RSH-CAM by −0.001 eV (+0.0%).", "DD-RSH-CAM's share of exact exchange comes from the electronic permittivity in r²SCAN, and wasn't made self-consistent. Fitted to the screening in the random-phase approximation on r²SCAN's bands, its inverse range is 1.51 Å⁻¹.", "The search can still miss a lower structure. In 91 settled defects of a random sample, twelve further random starting structures at each charge that they held lowered the least energy at some Fermi level by over 0.1 eV in 11, in r²SCAN's first supercell. The median of those falls was 0.4 eV (17% of the gap), and the largest 1.9 eV. Counting unstable charges too, 27 of 424 states fell by over 0.1 eV. This record's values include no such further random structures.", "At a charge of +2, the stage with random starts replaced the search's earlier state, for a gain of under 0.5 eV. That earlier state didn't go on to any larger supercell or hybrid, where it could be the lower. ", "To scale any error here, 0.1 eV is 2.6% of this crystal's gap in HSE06. The tests and other runs of ours that the methods' notes cite mostly used earlier builds of the programs."], "on r²SCAN": ["Aligned by the mean electrostatic potential, HSE06's valence-band top lies 0.43 eV below r²SCAN's, and its conduction-band bottom 0.13 eV above r²SCAN's, whose gap is 3.24 eV with the supercell's settings. Unless it is said below, a deep level stays put while those edges move, so its depth changes by that edge's shift.", "With r²SCAN, VASP also relaxed the states that are stable or nearly so in a larger supercell, of 315 atoms whose images lie 13.3 Å apart, and corrected them likewise. That changed their energies by −0.19 eV at +2, −0.23 eV at +1, −0.30 eV at 0, −0.21 eV at −1 and −0.11 eV at −2. The results include those changes, while the structures and the relaxation that follows a capture are the first cell's. Any other charge takes the change of the nearest one that was repeated. Counting from the valence-band top, the first cell alone gave (+1/0) at 0.46 eV; (0/−2) at 3.50 eV. Not all of that is settled. A still larger cell might move the formation energy by up to as much again, either way.", "The level (0/−2) takes more than one electron at once (negative U), and there the charge −1 lies 0.27 eV higher.", "At a charge of 0, it has 6 B at 1.92 to 2.18 Å, where C had 6 B at 1.66 to 1.76 Å, and lies 0.3 Å off the site. At a charge of +1, with one unpaired electron and 42% of the atoms' spin on one Sn and three B, it has 6 B at 1.91 to 2.24 Å, where C had 6 B at 1.66 to 1.76 Å, and lies 0.4 Å off the site. At a charge of −2, it has 6 B at 1.97 to 2.26 Å, where C had 6 B at 1.66 to 1.76 Å, and lies 0.4 Å off the site, and one B atom has moved 0.8 Å away from the defect's site.", "At a charge of −2 the defect can capture a hole from the valence-band top, which frees 3.33 eV. The atoms then move, by 1.5 amu^½ Å in mass-weighted distance, and give 0.46 eV to phonons, so the emission peaks at 2.87 eV. Of that relaxation, 0.02 eV is the correction for the cell's size, mostly for the ions' polarisation beyond it. The motion and its forces are only those within the cell. By the forces that set off that motion, the phonons' mean energy is 78 meV, and so the Huang–Rhys factor is 5.8. That makes the band 0.44 eV wide at half its height in the cold, and 0.47 eV at 300 K. The two states' parabolas cross 4.5 eV up, which is the classical barrier to capture without light. Any error in HSE06's gap passes into these energies. This capture is at the level (−1/−2), 3.33 eV above the valence-band top and 0.47 eV below the conduction-band bottom. That isn't among the levels above, since the state at a charge of −1 misses being stable by 0.27 eV where it comes nearest. In that state, with one unpaired electron and 51% of the atoms' spin on three B, it has 6 B at 1.94 to 2.23 Å, where C had 6 B at 1.66 to 1.76 Å, and lies 0.4 Å off the site. Stiff modes rule the phonons' mean energy, so the Huang–Rhys factor is a lower bound. In our tests of an earlier version of this method in GaN, emission peaks were 0.15 to 0.9 eV too low, or 4 to 26% of its gap.", "That near the conduction-band bottom, and at so high a charge, (0/−2) may not lie in the gap at all, given the error of the correction for the cell's size.", "The energy at a charge of +1 turns on whether one of its orbitals shifts with a band edge from r²SCAN to HSE06, so neither that nor its levels are settled. Whether a charge more positive than 0 is stable isn't known, since that turns on an energy that this method can't give.", "These numbers aren't settled, and are only for information. With the Fermi level at the valence-band top, the formation energy came out at 7.29 eV at a charge of +4, 5.91 eV at +3, 5.39 eV at +2 and 5.29 eV at +1. Counted from the valence-band top, the runs put the level (+1/0) at 0.39 eV.", "The supercell's shape and volume were held, and the strain around this Sn reaches its images, so the formation energies may be too high or too low.", "HSE06 often makes so wide a gap too narrow, by a few tenths of an eV or, in the widest, by over 2 eV, so levels may lie further from one edge or both than is given, and one just inside the true gap may be missed. The edges' error also passes into the formation energies of charged states, and of those with a shallow or localised carrier.", "The chemical potentials rest on energies at 0 K in r²SCAN, by our DFT code, of the elements, the host and any competing phases, each relaxed within its symmetry and searched for lower magnetic states in small cells. Those phases were picked from lists of known and predicted crystals by earlier calculations and learned potentials' estimates, so one may have been missed. Unmeasured cells that seem to be only the host with a little of the guest weren't counted."], "on HSE06": ["Our DFT code then relaxed the perfect cell and seven of the defect's structures in HSE06, on the same lattice. The perfect cell's atoms hardly moved. The valence-band top and the gap of 3.81 eV are HSE06's by our DFT code for the crystal's own cell, whose atoms were relaxed likewise, but on a k-mesh and with its symmetry kept. That widened the gap by 0.01 eV.", "At each structure's end our DFT code searched for a lower electronic state, with the net spin free. The atoms were held in that search, so it can miss a state that is lower only once they have moved. For the states that count it found none more than 0.03 eV lower.", "With r²SCAN, VASP also relaxed the states that are stable or nearly so in a larger supercell, of 315 atoms whose images lie 13.3 Å apart, and corrected them likewise. That changed their energies by −0.19 eV at +2, −0.23 eV at +1, −0.30 eV at 0, −0.21 eV at −1 and −0.11 eV at −2. HSE06 wasn't run in that cell, and its energies at those charges are given the same changes. Any other charge takes the change of the nearest one that was repeated.", "As the Fermi level rises through the gap, the defect's charge goes from +1 to 0, then −2. (+1/0) lies 0.12 eV above the valence-band top and 3.69 eV below the conduction-band bottom. (0/−2) lies 3.55 eV above the valence-band top and 0.26 eV below the conduction-band bottom. It takes more than one electron at once (negative U), and there the charge −1 lies 0.33 eV higher.", "Counting from the valence-band top, the study from r²SCAN's energies, in HSE06's gap of 3.80 eV on r²SCAN's structure, has (+1/0) at 0.39 eV; (0/−2) at 3.60 eV. Not all of that study's levels are settled.", "At a charge of 0, it has 6 B at 1.92 to 2.18 Å, where C had 6 B at 1.66 to 1.76 Å, and lies 0.3 Å off the site. At a charge of +1, with one unpaired electron and 42% of the atoms' spin on one Sn, three B and one C, it has 6 B at 1.92 to 2.25 Å, where C had 6 B at 1.66 to 1.76 Å, and lies 0.4 Å off the site. At a charge of −2, it has 6 B at 1.97 to 2.28 Å, where C had 6 B at 1.66 to 1.76 Å, and lies 0.4 Å off the site, and one B atom has moved 0.8 Å away from the defect's site.", "The defect's own relaxation in HSE06 gained 0.02 eV at +4, 0.01 eV at +3, 0.01 eV at +2, 0.01 eV at +1, 0.01 eV at 0, 0.01 eV at −1 and 0.01 eV at −2.", "The following capture's numbers are only for information, and aren't settled, since one of its two states isn't counted as stable. At a charge of −2 the defect can capture a hole from the valence-band top, which frees 3.21 eV. The atoms then move, by 1.6 amu^½ Å in mass-weighted distance, and give 0.48 eV to phonons, so the emission peaks at 2.73 eV. By the forces that set off that motion, the phonons' mean energy is 81 meV, and so the Huang–Rhys factor is 6.0. That makes the band 0.46 eV wide at half its height in the cold, and 0.49 eV at 300 K. The two states' parabolas cross 3.9 eV up, which is the classical barrier to capture without light. Any error in HSE06's gap passes into these energies. This capture is at the level (−1/−2), 3.21 eV above the valence-band top and 0.60 eV below the conduction-band bottom. That isn't among the levels above, since the state at a charge of −1 misses being stable by 0.33 eV where it comes nearest. In that state, with one unpaired electron and 37% of the atoms' spin on three B, it has 6 B at 1.95 to 2.22 Å, where C had 6 B at 1.66 to 1.76 Å, and lies 0.4 Å off the site.", "That near the conduction-band bottom, and at so high a charge, (0/−2) may not lie in the gap at all, given the error of the correction for the cell's size.", "HSE06 often makes so wide a gap too narrow, by a few tenths of an eV or, in the widest, by over 2 eV, so levels may lie further from one edge or both than is given, and one just inside the true gap may be missed."], "on DD-RSH-CAM": ["Our DFT code then relaxed the perfect cell and seven of the defect's structures in DD-RSH-CAM, on the same lattice. The perfect cell's atoms hardly moved. The valence-band top and the gap of 4.02 eV are DD-RSH-CAM's by our DFT code for the crystal's own cell, whose atoms were relaxed likewise, but on a k-mesh and with its symmetry kept. That narrowed the gap by 0.01 eV. DD-RSH-CAM's share of exact exchange falls from 100% at short range to 15% at long range, which is the inverse of the crystal's electronic permittivity, and is half way between at 0.3 Å.", "At each structure's end our DFT code searched for a lower electronic state, with the net spin free. The atoms were held in that search, so it can miss a state that is lower only once they have moved. For the states that count it found none more than 0.03 eV lower.", "With r²SCAN, VASP also relaxed the states that are stable or nearly so in a larger supercell, of 315 atoms whose images lie 13.3 Å apart, and corrected them likewise. That changed their energies by −0.19 eV at +2, −0.23 eV at +1, −0.30 eV at 0, −0.21 eV at −1 and −0.11 eV at −2. DD-RSH-CAM wasn't run in that cell, and its energies at those charges are given the same changes. Any other charge takes the change of the nearest one that was repeated.", "As the Fermi level rises through the gap, the defect's charge goes from +1 to 0, then −2. (+1/0) lies 0.25 eV above the valence-band top and 3.77 eV below the conduction-band bottom. (0/−2) lies 3.62 eV above the valence-band top and 0.39 eV below the conduction-band bottom. It takes more than one electron at once (negative U), and there the charge −1 lies 0.33 eV higher.", "Counting from the valence-band top, the study from r²SCAN's energies, in HSE06's gap of 3.8 eV, has (+1/0) at 0.39 eV; (0/−2) at 3.60 eV. That puts (+1/0) 3.41 eV and (0/−2) 0.20 eV below HSE06's conduction-band bottom. Not all of that study's levels are settled.", "At a charge of 0, it has 6 B at 1.93 to 2.18 Å, where C had 6 B at 1.66 to 1.76 Å, and lies 0.3 Å off the site. At a charge of +1, with one unpaired electron and 41% of the atoms' spin on one Sn, three B and one C, it has 6 B at 1.92 to 2.26 Å, where C had 6 B at 1.66 to 1.76 Å, and lies 0.4 Å off the site. At a charge of −2, it has 6 B at 1.98 to 2.28 Å, where C had 6 B at 1.66 to 1.76 Å, and lies 0.4 Å off the site, and one B atom has moved 0.8 Å away from the defect's site.", "The defect's own relaxation in DD-RSH-CAM gained 0.02 eV at +4, 0.02 eV at +3, 0.01 eV at +2, 0.01 eV at +1, 0.01 eV at 0, 0.01 eV at −1 and 0.01 eV at −2.", "The following capture's numbers are only for information, and aren't settled, since one of its two states isn't counted as stable. At a charge of −2 the defect can capture a hole from the valence-band top, which frees 3.30 eV. The atoms then move, by 1.6 amu^½ Å in mass-weighted distance, and give 0.48 eV to phonons, so the emission peaks at 2.82 eV. By the forces that set off that motion, the phonons' mean energy is 80 meV, and so the Huang–Rhys factor is 6.0. That makes the band 0.46 eV wide at half its height in the cold, and 0.48 eV at 300 K. The two states' parabolas cross 4.1 eV up, which is the classical barrier to capture without light. Any error in DD-RSH-CAM's gap passes into these energies. This capture is at the level (−1/−2), 3.30 eV above the valence-band top and 0.72 eV below the conduction-band bottom. That isn't among the levels above, since the state at a charge of −1 misses being stable by 0.33 eV where it comes nearest. In that state, with one unpaired electron and 37% of the atoms' spin on three B, it has 6 B at 1.95 to 2.22 Å, where C had 6 B at 1.66 to 1.76 Å, and lies 0.4 Å off the site."]}, "run_times": ["HSE06 single point, with a search for lower states, in our DFT code (120 atoms): 161 s on 8 vCPUs (AMD EPYC).", "HSE06 relaxation, with a search for lower states, in our DFT code (120 atoms): 82 s on 8 vCPUs (AMD EPYC).", "HSE06 band edges of the host in our DFT code (15 atoms): 17 s on 16 vCPUs (AMD EPYC).", "HSE06 relaxation of the host's own cell in our DFT code (15 atoms): 28 s on 8 vCPUs (AMD EPYC).", "HSE06 band edges of the host in our DFT code (15 atoms): 174 s on 8 vCPUs (Intel Xeon).", "HSE06 relaxation, with a search for lower states, in our DFT code, 7 runs (120 atoms): 12 to 31 s each on one H200.", "DD-RSH-CAM single point, with a search for lower states, in our DFT code (120 atoms): 174 s on 8 vCPUs (AMD EPYC).", "DD-RSH-CAM relaxation, with a search for lower states, in our DFT code (120 atoms): 95 s on 8 vCPUs (AMD EPYC).", "DD-RSH-CAM band edges of the host in our DFT code (15 atoms): 22 s on 16 vCPUs (AMD EPYC).", "DD-RSH-CAM relaxation of the host's own cell in our DFT code (15 atoms): 44 s on 8 vCPUs (AMD EPYC).", "DD-RSH-CAM band edges of the host in our DFT code (15 atoms): 63 s on 8 vCPUs (AMD EPYC).", "DD-RSH-CAM relaxation, with a search for lower states, in our DFT code, 7 runs (120 atoms): 17 to 47 s each on one H200.", "HSE06 single point, with a search for lower states, in our DFT code (120 atoms): 12 s on one H200.", "DD-RSH-CAM single point, with a search for lower states, in our DFT code (120 atoms): 18 s on one H200.", "HSE06 single point of a reference in our DFT code, 2 runs (2 to 4 atoms): 16 to 28 s each on 8 vCPUs (AMD EPYC, Intel Xeon).", "r²SCAN single point, with a search for lower states, in our DFT code, 4 runs (120 atoms): 36 to 62 s each on 8 vCPUs (AMD EPYC).", "r²SCAN single point of a reference in our DFT code, 2 runs (2 to 4 atoms): 3 to 4 s each on 8 vCPUs (AMD EPYC)."]}